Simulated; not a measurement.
{"formula": "SrCa2Pt2", "space_group": "P4/mbm", "property": "plasma frequency and Fermi velocity", "method": {"name": "r²SCAN", "program": "The DFT code and BoltzTraP2 26.3.1", "known_error": "In our tests on 28 metals, its plasma frequencies missed the measured ones by 13% in the median and were mostly too high, most of all in the magnets Fe and FeSn, at 1.7 and 2.6 times the measured."}, "notes": ["BoltzTraP2 interpolated the bands from 539 irreducible k-points. The sums over the Fermi surface are at 300 K, without spin–orbit coupling. The plasma frequency is Drude's, unscreened. All electrons are taken to have one mean free path λ, which isn't calculated. Correlations that make electrons heavier are left out."], "structure": {"cell": {"a": 7.856, "c": 4.181}, "sites": [["Sr", "2a", 0, 0, 0], ["Ca", "4h", 0.1583, 0.6583, 0.5], ["Pt", "4g", 0.3753, 0.8753, 0]], "relaxed_in": "r²SCAN", "starting_structure": "a calculated one from the Alexandria database"}, "values": {"plasma_frequency_eV": 2.12, "rms_fermi_velocity_1e5_m_per_s": 4.96, "resistivity_times_mean_free_path_1e-16_ohm_m2": 54.9, "lowest_plasma_frequency_eV": 2.0, "highest_plasma_frequency_eV": 2.35, "resistivity_times_mean_free_path_along_best_axis_1e-16_ohm_m2": 45.4, "resistivity_times_mean_free_path_along_worst_axis_1e-16_ohm_m2": 61.4}, "ground_state": {"method": "r²SCAN", "program": "dft", "energy_above_hull_meV_per_atom": 74, "magnetic_order": "none"}, "notes_on_the_results": {"notes": ["The plasma frequency is 2.00 eV in the ab plane and 2.35 along c, with a root mean square of 2.12. On their own k-mesh, these sums have 0.18 states per eV and atom at the Fermi level.", "The resistivity times λ is 61.4 × 10⁻¹⁶ Ω m² in the ab plane and 45.4 along c, with a harmonic mean of 54.9."]}, "run_times": {"this_property": ["r²SCAN single point with band energies (10 atoms, 180 k-points, bands at 42 k-points): 20 s on 4 vCPUs (Intel Xeon).", "r²SCAN single point with band energies, 6 runs (10 atoms, 180 k-points): from 11 s (bands at 216 k-points) to 31 s (bands at 320 k-points) on 16 vCPUs, summing to 1.7 min.", "BoltzTraP2, band interpolation and Boltzmann transport, 4 runs (10 atoms, 4 bands): from 2 s (42 irreducible k-points) to 3 s (539 irreducible k-points) on 4 vCPUs (AMD EPYC), summing to 9 s.", "Together these used 29 vCPU-minutes."]}}